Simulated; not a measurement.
{"formula": "CdIn2O4", "space_group": "Fd-3m", "property": "effective masses", "method": {"name": "r²SCAN without spin–orbit coupling or phonons, as the bare bands' conductivity masses, averaged over each edge's carriers at 300 K", "program": "The DFT code and BoltzTraP2 26.3.1", "known_error": "We have no test on bands as narrow as its holes', whose masses depend strongly on the functional, and whose real carriers often hop as small polarons, while in our tests the electrons' masses of 12 semiconductors were 8% off HSE06's."}, "notes": ["The distance to the next band is the least at one k-point, among the states within 0.1 eV of the edge.", "The remaining notes are on the crystal's structure and ground state.", "The gap of an oxide of Zn, Cd, In or tetravalent Sn in r²SCAN is often half the real one."], "values": {"electron_mass_mₑ": 0.21, "electron_density_of_states_mass_mₑ": 0.2, "effective_density_of_conduction_states_at_300_K_per_cm3": 2.3e+18, "conduction_bottom_at": "Γ", "distance_to_the_next_conduction_band_eV": 4.14, "hole_mass_mₑ": 5.4, "hole_density_of_states_mass_mₑ": 27, "effective_density_of_valence_states_at_300_K_per_cm3": 3.5e+21, "valence_top_at": "L", "distance_to_the_next_valence_band_eV": 0.0}, "structure": {"origin_choice": 2, "cell": {"a": 9.201}, "sites": [["Cd", "8a", 0.125, 0.125, 0.125], ["In", "16d", 0.5, 0.5, 0.5], ["O", "32e", 0.2631, 0.2631, 0.2631]], "relaxed_in": "r²SCAN", "starting_structure": "a measured one from the Crystallography Open Database"}, "ground_state": {"method": "r²SCAN", "program": "dft", "energy_above_hull_meV_per_atom": 0, "magnetic_order": "none"}, "notes_on_the_results": {"notes": ["Two bands meet at the valence top."]}, "run_times": {"this_property": ["r²SCAN single point with band energies, 2 runs (14 atoms, 4×4×4 k-mesh): 8 s (bands at 20 k-points) and 11 s (bands at 50 k-points) on 4 vCPUs (AMD EPYC).", "r²SCAN single point with band energies, 4 runs (14 atoms, 4×4×4 k-mesh): from 9 s (bands at 124 k-points) to 13 s (bands at 320 k-points) on 16 vCPUs (AMD EPYC), summing to 43 s.", "BoltzTraP2, band interpolation and Boltzmann transport (14 atoms, 12 bands, 401 irreducible k-points): 14 s on 4 vCPUs (AMD EPYC).", "Together these used 14 vCPU-minutes."]}}